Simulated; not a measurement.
{"formula": "CaIrF6·2H2O", "space_group": "P2_1/c", "property": "refractive index and optical absorption", "method": {"name": "r²SCAN by independent particles, moved to HSE06's gap, without excitons, local fields, phonons or spin–orbit coupling", "program": "dft", "known_error": "We have no test on magnets, and in our tests on 54 other crystals with direct gaps over 1.2 eV, it missed the refractive index measured below the gap by 3% on average."}, "notes": ["Spin–orbit coupling, which is left out, may change the gap and this spectrum.", "The onsets share the error of HSE06's gap. In our one test on a magnet of a 4d or 5d metal HSE06's gap was about 2 eV wider than the measured one, and in 44 magnetic insulators of 3d metals it missed by 0.7 eV on average.", "Coordinates of k are in the reciprocal axes of the conventional cell.", "The remaining notes are on the crystal's structure and ground state.", "The magnetic orders were compared without spin–orbit coupling, which is strong on Ir, and can change which is lowest.", "r²SCAN can choose the wrong magnetic order, or give one to a crystal that really has none."], "caution": "Some of these results are doubtful; see the notes after them.", "values": {"refractive_index_at_long_wavelengths": 1.57, "electronic_permittivity": 2.48, "refractive_index_at_589_nm": 1.61, "refractive_index_at_589_nm_by_polarisation": {"perpendicular to the bc plane": 1.59, "along b": 1.61, "along c": 1.63}, "birefringence_at_long_wavelengths": 0.033, "birefringence_at_589_nm": 0.033, "abbe_number": null, "onset_of_direct_absorption_at_1_per_μm_eV": 2.27, "onset_above_band_gap_eV": 0.06, "onset_of_direct_absorption_at_10_per_μm_eV": 5.86, "direct_absorption_at_589_nm_per_μm": 0, "efficiency_of_an_ideal_solar_cell_0.5_μm_thick_by_direct_absorption_percent": 6.6}, "structure": {"cell": {"a": 5.871, "b": 9.421, "c": 11.571, "beta": 110.61}, "sites": [["Ca", "4e", 0.2191, 0.1783, 0.0496], ["Ir", "4e", 0.1355, 0.5395, 0.2322], ["O", "4e", 0.1997, 0.5812, 0.584], ["O", "4e", 0.4613, 0.7054, 0.0097], ["H", "4e", 0.2267, 0.5946, 0.6716], ["H", "4e", 0.3115, 0.6464, 0.5651], ["H", "4e", 0.3465, 0.65, 0.9426], ["H", "4e", 0.5115, 0.6445, 0.0816], ["F", "4e", 0.0011, 0.6707, 0.3193], ["F", "4e", 0.0024, 0.6475, 0.0835], ["F", "4e", 0.1826, 0.5585, 0.8132], ["F", "4e", 0.2715, 0.0663, 0.8833], ["F", "4e", 0.2758, 0.0943, 0.6518], ["F", "4e", 0.4469, 0.6462, 0.2757]], "relaxed_in": "r²SCAN", "starting_structure": "a measured one from the Crystallography Open Database"}, "ground_state": {"method": "r²SCAN", "program": "dft", "energy_above_hull_meV_per_atom": 95, "magnetic_order": "antiferromagnetic", "kind_of_order_is_decided_in_this_method": false}, "notes_on_the_results": {"notes": ["Every transition is moved up by 1.62 eV, which makes the least direct gap 2.21 eV, as in HSE06. That is also its band gap.", "The transition across r²SCAN's least direct gap, at the zone-boundary point k = (0.5, 0, 0), is forbidden or nearly so: its Kane energy 2|p|²/m is under 0.01 eV. No transition at that point up to 3.0 eV higher has a mean Kane energy of 1 eV.", "Some polarisation reaches 1 per μm at 2.24 eV, and each has done so by 2.56 eV. But they don't all reach it at once until 4.63 eV.", "Up to 9 eV, the mean ε₂, smoothed by 0.1 eV, has peaks of 1.7 at 6.2 eV and 0.31 at 7.5 eV.", "The mean index rises by 0.0273 from 656 to 486 nm, for an Abbe number of 22.4, which doesn't count, since the crystal absorbs at or near those wavelengths.", "Sunlight (AM1.5G) offers 10.4 mA/cm² above the band gap of 2.21 eV, of which a film 500 nm thick on a mirror, with no reflection at its front, absorbs 3.8. With only the radiative loss of a perfect absorber with that gap, a film's efficiency would be 6.6%. That is as uncertain as the absorption near the edge.", "The shift exceeds the gap that it corrects, so the strength of the absorption near the edge is uncertain. Where that absorption is strong, the index is uncertain too, even at long wavelengths. In a magnet one shift for all transitions is crude, and those within an ion's own shell, which colour many such crystals, are missing. If p, d or f levels of Ir form a band edge, spin–orbit coupling mixes them, which can brighten a weak or forbidden transition, though not one that parity forbids, and can shrink the spread between polarisations.", "The remaining notes are on the crystal's structure and ground state.", "The magnetic order is undecided, since the lowest states are too close to rank with confidence.", "Without a U, the gap in r²SCAN of a compound with moments on an open d shell can be several times too narrow."]}, "run_times": {"this_property": ["HSE06 single point with band energies (56 atoms, 16 k-points, bands at 5 k-points, spin-polarised): 1.7 min on 32 vCPUs (AMD EPYC).", "r²SCAN single point with independent-particle optics (56 atoms, 72 k-points, 36-point k-mesh for the optics, 351 bands, k·p interpolation between the k-points, spin-polarised): 4.0 min on 16 vCPUs (AMD EPYC).", "r²SCAN single point with independent-particle optics (56 atoms, 72 k-points, 1 k-point for the optics, 108 empty bands, spin-polarised): 5.6 min on 16 vCPUs (AMD EPYC).", "Together these used 3.5 vCPU-hours."]}}